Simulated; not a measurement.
{"formula": "Sr2Hf3O8", "space_group": "C2/m", "property": "point defect", "of": {"defect": "interstitial Hf"}, "method": {"name": "DD-RSH-CAM supercell at one k-point, with the atoms held where r²SCAN left them after a search in PBEsol, and corrected for its size", "program": "VASP 6.6.1, with our DFT code for the band gap and the permittivities, and pydefect 0.10.1 for the correction"}, "notes": ["Charges from +4 to −2 were calculated, in a supercell of 65 atoms whose images lie 9.9 Å apart. There, at one mean-value k-point, away from Γ, VASP relaxed 23 defect structures with PBEsol, and then, with r²SCAN, the best at each charge that the defect held. A relaxation stops, often at its first step in the second functional, once it is predicted to gain under 4 meV more in the first or 8 meV in the second, and that gain is counted. One that runs out of steps may have up to 50 meV left. The size correction (after Kumagai and Oba) uses a static permittivity of 9.4 to 17.6 by axis.", "Where Hf has a partly filled d or f shell, its levels are less sure, since its structures and spins come from semilocal functionals, and a hybrid too can misplace such a shell.", "Each charge's spin was chosen at a k-point that splits degenerate levels, and in PBEsol unless another came close there, so a higher one may be the true one. Only its likeliest places were calculated, so a lower one may have been missed. Only the nearest neighbours are listed, so longer bonds may be left out.", "The remaining notes are on the crystal's structure and ground state.", "The gap in r²SCAN is typically 20 to 30% too narrow, by our tests."], "caution": "Some of these results are doubtful; see the notes after them.", "structure": {"cell": {"a": 11.859, "b": 6.515, "c": 5.451, "beta": 110.71}, "sites": [["Sr", "4i", 0.2798, 0, 0.8409], ["Hf", "2a", 0, 0, 0], ["Hf", "4h", 0, 0.2629, 0.5], ["O", "4i", 0.0961, 0, 0.4071], ["O", "4i", 0.3969, 0, 0.5445], ["O", "8j", 0.1027, 0.2169, 0.8912]], "relaxed_in": "r²SCAN", "starting_structure": "a calculated one from the Alexandria database"}, "values": {"host_band_gap_eV": 7.64, "stable_charges": null, "transition_levels": [{"charges": "+4/+3", "above_valence_band_eV": 5.19, "below_conduction_band_eV": 2.45}, {"charges": "+3/+1", "above_valence_band_eV": null, "below_conduction_band_eV": null}, {"charges": "+1/0", "above_valence_band_eV": 6.44, "below_conduction_band_eV": 1.2}, {"charges": "0/-1", "above_valence_band_eV": 6.44, "below_conduction_band_eV": 1.2}]}, "ground_state": {"method": "r²SCAN", "program": "our DFT code", "energy_above_hull_meV_per_atom": 69, "magnetic_order": "none"}, "notes_on_the_results": {"notes": ["VASP then ran DD-RSH-CAM on seven of the defect's structures and on the perfect cell, with the atoms held. Those are the states that were stable in r²SCAN or might become so, with any other spin that lay lowest in PBEsol but that neither of the two could hold, and the hybrid hasn't tested any other charge. The valence-band top is the perfect cell's highest level, moved by r²SCAN's step from its k-point to the true top, and the gap of 7.6 eV is DD-RSH-CAM's by our DFT code. These values leave out spin–orbit coupling, which hardly changes the ground state's gap. DD-RSH-CAM's share of exact exchange falls from 100% at short range to 28% at long range, which is the inverse of the crystal's electronic permittivity, and is half way between at 0.3 Å. Where a band edge is made of d levels whose shell isn't full, DD-RSH-CAM's gap can be far too wide: by 1 to 3 eV in the monoxides from MnO to NiO (Liu et al., 2020, J. Phys.: Condens. Matter 32, 015502). In our tests it is 0.7 eV too wide in TiO₂, whose shell is empty, and in LiCoO₂, whose cobalt has no moment, it is 6.5 eV where HSE06 gives 4.2.", "The study in r²SCAN has these doubts. The closed shell at a charge of +2 came out unstable beside a stable open one, from whose structure it wasn't started. So a lower form or spin of it may have been missed, and its energy and levels aren't settled. The hybrid ran only on its structures, so a level beside a charge of +2 isn't settled here either.", "As the Fermi level rises through the gap, the defect's charge seems to go from +4 to +3, then +1, then 0, then −1. (+4/+3) lies 5.19 eV above the valence-band top and 2.45 eV below the conduction-band bottom. (+3/+1) isn't settled, and came out 6.26 eV above the valence-band top and 1.38 eV below the conduction-band bottom. It takes more than one electron at once (negative U), and there the charge +2 lies 0.33 eV higher. (+1/0) lies 6.44 eV above the valence-band top and 1.20 eV below the conduction-band bottom. (0/−1) lies 6.44 eV above the valence-band top and 1.20 eV below the conduction-band bottom.", "Counting from the valence-band top, the study from r²SCAN's energies, in HSE06's gap of 6.0 eV, has (+4/+3) at 4.10 eV; (+3/+1) at 4.88 eV; (+1/0) at 5.11 eV; (0/−1) at 5.14 eV. That puts (+4/+3) 1.85 eV, (+3/+1) 1.07 eV, (+1/0) 0.85 eV and (0/−1) 0.81 eV below HSE06's conduction-band bottom. Not all of that study's levels are settled.", "At a charge of +4, it has 6 O at 2.00 to 2.17 Å, and one Sr atom has moved 1.9 Å off its site. At a charge of +3, with one unpaired electron and 76% of the atoms' spin on one Hf, it has 6 O at 2.14 Å. At a charge of +1, with one unpaired electron and 77% of the atoms' spin on two Hf, it has 4 O at 2.09 to 2.25 Å. At a charge of 0, it has 4 O at 2.10 to 2.32 Å. At a charge of −1, with one unpaired electron and 77% of the atoms' spin on four Hf, it has 4 O at 2.11 to 2.42 Å.", "The charge 0 is stable by only 0.01 eV, which is within this method's error, so it may not be stable at all."], "on_the_method": {"known_error": "This sort of defect wasn't checked systematically, but donors' levels deeper than 0.1 eV were 0.4 eV from measured ones on average, and anion vacancies' 0.2 eV."}}, "run_times": {"this_property": ["Our DFT code, r²SCAN DFPT permittivity and Born charges with their ground state (13 atoms, 48 k-points, further k-points of its own for the field's response): 15 s on 16 vCPUs (AMD EPYC).", "Our DFT code, RPA@r²SCAN dielectric matrix at one q-point with its ground state (13 atoms, 4 k-points, 822 empty bands, 150 eV screening cutoff): 10 s on 16 vCPUs (AMD EPYC).", "Our DFT code, DD-RSH-CAM single point (13 atoms, 30 k-points): 28 s on 16 vCPUs (AMD EPYC).", "Our DFT code, DD-RSH-CAM's screened stand-in single point with band energies (13 atoms, 30 k-points, bands at 5 k-points): 79 s on 16 vCPUs (AMD EPYC).", "Our DFT code, r²SCAN single point (13 atoms, 48 k-points): 8 s on 4 vCPUs (Intel Xeon 6975P-C).", "Our DFT code, HSE06 single point with band energies (13 atoms, 30 k-points, bands at 5 k-points): 40 s on 16 vCPUs (AMD EPYC).", "Our DFT code, r²SCAN single point with band energies (13 atoms, 135 k-points, bands at 4 k-points): 20 s on 4 vCPUs (Intel Xeon 6975P-C).", "Our DFT code, r²SCAN DFPT Γ-point phonons, permittivity and Born charges with their ground state (13 atoms, 48 k-points, further k-points of its own for the field's response): 5 s on one H100 GPU.", "pydefect, finite-size charge corrections, 34 runs: 2 to 3 s each on 4 vCPUs (AMD EPYC), summing to 79 s.", "Its runs, timed or not, include those on the perfect crystal, and the semilocal search for the defect's structures."]}}